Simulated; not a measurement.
{"material": "P6/mmm YSi₂(10-11) on Cmcm ZrSi₂(010)", "family": "joints between two conductors", "design": {"substrate": "ZrSi2", "film": "YSi2 P6/mmm", "fit": 1}, "method": "One abrupt interface between two stoichiometric slabs in vacuum, at 0 K, with the film strained to the substrate. Indices are on the axes of each space group's standard setting. Each crystal was relaxed beforehand in r²SCAN+rVV10 in VASP. The learned potential PET-MAD ranked its faces and endings, and with D3 chose the arrangement, and but for magnetic metals and some other magnets set the film's thinning and inner displacements and each slab's far face, which DFT holds as they are. r²SCAN+rVV10 in our DFT code (PAW, 480 eV, dipole correction) relaxed up to 6 Å on each side of the interface, and the same atoms of each slab alone, for up to three pairs of endings. The values are those of the pair with the highest work of separation less the cost of its two cuts, which is the potential's less what the bare slabs gain in DFT.", "check_against_measurements": {"summary": "The works were compared with published values for 30 pairs. The 6 pairs of solid elements, whose values rest on estimated surface energies, were 0.27 J/m² off (root mean square), but the 24 of a metal on a carbide, nitride or boride, mostly measured as liquid drops and then raised by 28% (the median by which the solid metals' calculated surface energies exceed their liquids' measured surface tensions), were 1.3 J/m² too high on average, and their differences hardly beat predicting none (1.15 against 1.26 J/m²). The work functions of 41 faces, nearly all of elements, were 0.31 eV off, and 0.11 eV too low on average. Works between other compounds, and the distance, are unchecked. About a fifth of the library was added after this comparison: most of its magnets, ordered alloys and semimetals, every crystal of over 24 atoms, and those with Pr, Nd or a noble gas.", "properties": {"work of separation": {"bar": "missed, with an error in a change of 1.18 J/m², against a bar of 0.45 and 1.44 for predicting no change", "least_change_taken_as_resolved": "1.45 J/m²"}, "contact potential": {"bar": "missed, with an error in a change of 0.41 eV, against a bar of 0.30 and 0.82 for predicting no change", "least_change_taken_as_resolved": "0.45 eV"}}}, "warnings": ["Nothing tests how far the two crystals would react in time, or whether this interface could be grown. Other faces, endings or oxygen contents can give very different values."], "caution": "Some of these results are doubtful; see the notes after them.", "substrate": {"formula": "ZrSi2", "space_group": "Cmcm", "lattice_lengths_A": [3.682, 14.811, 3.664], "face": "(010)", "cells_in_the_ending": 1, "outer_planes_before_relaxing": "Zr, Si at 0.8 Å, Si at 2.3 Å", "on_the_relaxed_bare_face": "each element's outermost atom lies at a depth of 0.0 Å for Si and 0.7 Å for Zr", "bare_work_function_eV": 4.27}, "film": {"formula": "YSi2", "space_group": "P6/mmm", "lattice_lengths_A": [4.067, 4.067, 3.975], "face": "(10-11)", "cells_in_the_ending": 1, "outer_planes_before_relaxing": "Si, Y at 0.4 Å, Si at 0.9 Å, Si at 2.6 Å", "on_the_relaxed_bare_face": "each element's outermost atom lies at a depth of 0.0 Å for Si and 0.6 Å for Y", "note": "The lattice lengths are the unstrained crystal's, and the bare levels the strained film's.", "bare_work_function_eV": 4.12}, "fit": "5 cells of YSi₂(10-11) on 8 of ZrSi₂(010), with [10-1-2] along [10-1], in 107.9 Å² and 171 atoms; the film is strained by +2.2% and −2.2% in the plane and +0.0% along its normal", "values": {"work_of_separation_J_per_m2": 2.24, "shortest_distance_across_A": 2.34, "contact_potential_eV": -0.16}, "standard_errors": {"work_of_separation_J_per_m2": 0.03, "shortest_distance_across_A": 0.04}, "definitions": {"work_of_separation_J_per_m2": "The energy to part the interface into two relaxed slabs, with the film still strained.", "shortest_distance_across_A": "The shortest distance between an atom of the substrate and one of the film.", "contact_potential_eV": "The film's work function less the substrate's, on the bare faces that join.", "standard_errors": "Rough allowances for tied endings, a field in a slab, charge in r²SCAN's bands or a semimetal's gap on the k-mesh. They aren't statistical, and leave out the method's own error."}, "search": ["the learned potential PET-MAD, with D3's dispersion, relaxed 30 placings of 3 pairs of endings, and has a work of separation of 2.52 J/m² for this one", "ZrSi₂ ends, before relaxing and in one cell of its face, in Zr, Si at 0.8 Å, Si at 2.3 Å", "YSi₂ ends, before relaxing and in one cell of its face, in Si, Y at 0.4 Å, Si at 0.9 Å, Si at 2.6 Å"], "other_endings": ["in the same DFT with ZrSi₂ ending in Si, Zr at 0.8 Å, Si₂ at 2.9 Å, which ranks 0.14 J/m² behind: contact potential −0.16 eV and work of separation 2.17 J/m², with a bare work function of 4.28 eV for ZrSi₂ and Si–Si nearest across (its joined cell's furthest atom, of Si, moved 0.45 Å)", "in the same DFT with ZrSi₂ ending in Si₂, Zr at 2.1 Å, Si at 2.9 Å, which ranks 0.35 J/m² behind: contact potential −1.31 eV and work of separation 2.06 J/m², with a bare work function of 5.43 eV for ZrSi₂ and Si–Si nearest across (its joined cell's furthest atom, of Si, moved 0.57 Å)", "another pair of endings ties with the first, in this ranking or in the potential's alone, so its values could have come first"], "bonding": "shortest distance across 2.34 Å (Si–Si, the film's atom first); contacts within 1.17 times their covalent radii and 0.7 Å of both atoms' shortest: Si–Si 0.9 per nm² at 2.34 Å, Si–Zr 17.6 per nm² at 2.67–3.21 Å, Y–Zr 4.6 per nm² at 3.19–3.41 Å, Y–Si 2.8 per nm² at 3.24–3.45 Å", "structure": {"cell_A": [[-7.327, 7.364, 0.0], [-10.991, -3.682, 0.0], [0.0, 0.0, 40.32]], "symbols": "Si Si Zr Si Si Zr Si Si Zr Si Si Zr Si Si Zr Si Si Zr Si Si Zr Si Si Zr Si Si Zr Si Si Zr Si Si Zr Si Si Zr Si Si Zr Si Si Zr Si Si Zr Si Si Zr Si Si Zr Si Si Zr Si Si Zr Si Si Zr Si Si Zr Si Si Zr Si Si Zr Si Si Zr Si Si Zr Si Si Zr Si Si Zr Si Si Zr Si Si Zr Si Si Zr Si Si Zr Si Si Zr Si Y Si Si Y Si Si Y Si Si Y Si Si Y Si Si Y Si Si Y Si Si Y Si Si Y Si Si Y Si Si Y Si Si Y Si Si Y Si Si Y Si Si Y Si Si Y Si Si Y Si Si Y Si Si Y Si Si Y Si Si Y Si Si Y Si Si Y Si Si Y Si Si Y Si", "substrate_atoms": 96, "positions_from_the_learned_potential_A": [[-6.42, -1.85, 7.06], [-11.9, 3.68, 7.06], [-11.91, 5.52, 9.23], [-13.74, 3.68, 9.97], [-4.58, -0.0, 11.53], [-6.41, -1.84, 12.33], [-6.41, -0.0, 14.46], [-11.91, 5.52, 14.46], [-11.92, 3.67, 16.57], [-6.48, -1.84, 17.33], [-11.92, 5.56, 18.65], [-6.43, 0.01, 19.93], [-10.08, 1.84, 7.06], [-8.24, 0.0, 7.06], [-8.24, 1.84, 9.23], [-10.08, -0.0, 9.97], [-8.24, 3.68, 11.53], [-10.07, 1.84, 12.33], [-10.07, 3.68, 14.46], [-8.24, 1.84, 14.46], [-8.24, 0.01, 16.6], [-10.05, 1.85, 17.4], [-8.27, 1.88, 19.1], [-10.13, 3.76, 19.58], [-10.08, 5.52, 7.06], [-8.24, 3.68, 7.06], [-8.24, 5.52, 9.23], [-10.08, 3.68, 9.97], [-0.92, -0.0, 11.53], [-10.07, 5.52, 12.33], [-2.75, -0.0, 14.46], [-8.24, 5.52, 14.46], [-8.22, 3.66, 16.58], [-10.03, 5.52, 17.3], [-8.21, 5.51, 18.92], [-2.69, -0.1, 19.59], [-6.42, 1.84, 7.06], [-4.58, 0.0, 7.06], [-4.58, 1.84, 9.23], [-6.41, -0.0, 9.97], [-4.58, 3.68, 11.53], [-6.41, 1.84, 12.33], [-6.41, 3.68, 14.46], [-4.58, 1.84, 14.46], [-4.58, 0.02, 16.59], [-6.41, 1.81, 17.52], [-4.55, 1.81, 19.12], [-6.42, 3.66, 19.52], [-6.42, 5.52, 7.06], [-4.58, 3.68, 7.06], [-15.57, 1.84, 9.23], [-6.41, 3.68, 9.97], [-15.57, 3.68, 11.53], [-6.41, 5.52, 12.33], [-17.4, 3.68, 14.46], [-15.57, 1.84, 14.46], [-4.57, 3.66, 16.61], [-6.38, 5.54, 17.41], [-15.63, 1.89, 19.13], [-17.46, 3.75, 19.71], [-2.75, 1.84, 7.06], [-0.91, 0.0, 7.06], [-11.91, -1.84, 9.23], [-2.75, -0.0, 9.97], [-11.91, -0.0, 11.53], [-2.75, 1.84, 12.33], [-13.74, -0.0, 14.46], [-11.91, -1.84, 14.46], [-0.9, 0.02, 16.59], [-2.74, 1.85, 17.49], [-11.93, -1.76, 19.11], [-13.8, 0.07, 19.73], [-13.74, 1.84, 7.06], [-11.9, 0.0, 7.06], [-11.91, 1.84, 9.23], [-13.74, -0.0, 9.97], [-11.91, 3.68, 11.53], [-13.74, 1.84, 12.33], [-13.74, 3.68, 14.46], [-11.91, 1.84, 14.46], [-11.92, -0.0, 16.6], [-13.77, 1.83, 17.46], [-11.89, 1.8, 18.95], [-13.63, 3.65, 19.6], [-10.08, -1.85, 7.06], [-15.57, 3.68, 7.06], [-8.24, -1.84, 9.23], [-17.4, 3.68, 9.97], [-8.24, -0.0, 11.53], [-10.07, -1.84, 12.33], [-10.07, -0.0, 14.46], [-8.24, -1.84, 14.46], [-15.58, 3.68, 16.59], [-10.08, -1.85, 17.47], [-8.19, -1.86, 19.05], [-10.02, 0.02, 19.51], [-10.74, -1.53, 33.26], [-7.76, -1.6, 32.57], [-9.86, 0.53, 32.43], [-15.96, 3.7, 30.49], [-10.75, -1.52, 30.08], [-7.71, -1.64, 29.66], [-8.8, -0.54, 27.9], [-16.03, 3.78, 27.47], [-10.8, -1.48, 27.04], [-11.77, -0.3, 25.27], [-8.84, -0.51, 24.87], [-16.15, 3.76, 24.48], [-9.8, -2.65, 22.48], [-5.77, 5.45, 22.32], [-8.79, -0.52, 21.83], [-12.94, 3.62, 33.26], [-9.96, 3.56, 32.57], [-12.06, 5.68, 32.43], [-10.83, 1.5, 30.49], [-12.95, 3.63, 30.08], [-9.91, 3.52, 29.66], [-11.0, 4.62, 27.9], [-10.9, 1.57, 27.47], [-12.99, 3.68, 27.04], [-14.12, 4.73, 25.32], [-11.02, 4.64, 24.79], [-11.0, 1.73, 24.17], [-11.6, 3.34, 22.0], [-11.8, -0.6, 22.34], [-11.91, 5.55, 20.94], [-7.81, 1.41, 33.26], [-4.83, 1.35, 32.57], [-6.93, 3.47, 32.43], [-5.7, -0.71, 30.49], [-7.82, 1.42, 30.08], [-4.78, 1.31, 29.66], [-5.87, 2.41, 27.9], [-5.77, -0.64, 27.47], [-7.87, 1.47, 27.04], [-8.93, 2.56, 25.24], [-5.88, 2.46, 24.87], [-5.78, -0.62, 24.54], [-6.81, 0.43, 22.74], [-14.15, 4.73, 22.52], [-5.87, 2.41, 21.82], [-2.68, -0.8, 33.26], [-7.03, 6.5, 32.57], [-1.8, 1.26, 32.43], [-7.9, 4.44, 30.49], [-2.69, -0.79, 30.08], [-6.98, 6.46, 29.66], [-0.74, 0.2, 27.9], [-7.97, 4.51, 27.47], [-2.74, -0.74, 27.04], [-3.77, 0.4, 25.32], [-0.76, 0.23, 24.87], [-8.12, 4.63, 24.16], [-9.69, 5.23, 22.01], [-8.82, 2.44, 22.26], [-0.93, -0.1, 21.86], [-4.88, 4.36, 33.26], [-12.89, 0.61, 32.57], [-14.99, 2.74, 32.43], [-2.77, 2.23, 30.49], [-4.89, 4.37, 30.08], [-12.84, 0.57, 29.66], [-13.93, 1.67, 27.9], [-2.84, 2.31, 27.47], [-4.93, 4.41, 27.04], [-6.09, 5.41, 25.26], [-13.95, 1.7, 24.88], [-2.81, 2.43, 24.48], [-3.75, 3.42, 22.49], [-3.77, 0.43, 22.52], [-13.61, 1.88, 21.87]], "relaxed_positions_A": [[-6.42, -1.85, 7.06], [-11.9, 3.68, 7.06], [-11.91, 5.52, 9.23], [-13.74, 3.68, 9.97], [-4.58, 0.0, 11.53], [-6.41, -1.84, 12.33], [-6.41, 0.0, 14.46], [-11.91, 5.52, 14.46], [-11.92, 3.68, 16.58], [-6.47, -1.84, 17.36], [-11.92, 5.56, 18.7], [-6.41, -0.01, 19.94], [-10.08, 1.84, 7.06], [-8.24, 0.0, 7.06], [-8.24, 1.84, 9.23], [-10.08, -0.0, 9.97], [-8.24, 3.68, 11.53], [-10.07, 1.84, 12.33], [-10.07, 3.68, 14.46], [-8.24, 1.84, 14.46], [-8.25, 0.01, 16.61], [-10.06, 1.85, 17.43], [-8.27, 1.88, 19.11], [-10.14, 3.75, 19.59], [-10.08, 5.52, 7.06], [-8.24, 3.68, 7.06], [-8.24, 5.52, 9.23], [-10.08, 3.68, 9.97], [-0.92, 0.0, 11.53], [-10.07, 5.52, 12.33], [-2.75, 0.0, 14.46], [-8.24, 5.52, 14.46], [-8.23, 3.67, 16.6], [-10.03, 5.53, 17.33], [-8.21, 5.51, 18.99], [-2.7, -0.1, 19.61], [-6.42, 1.84, 7.06], [-4.58, 0.0, 7.06], [-4.58, 1.84, 9.23], [-6.41, -0.0, 9.97], [-4.58, 3.68, 11.53], [-6.41, 1.84, 12.33], [-6.41, 3.68, 14.46], [-4.58, 1.84, 14.46], [-4.58, 0.01, 16.59], [-6.42, 1.82, 17.51], [-4.56, 1.79, 19.07], [-6.42, 3.66, 19.56], [-6.42, 5.52, 7.06], [-4.58, 3.68, 7.06], [-15.57, 1.84, 9.23], [-6.41, 3.68, 9.97], [-15.57, 3.68, 11.53], [-6.41, 5.52, 12.33], [-17.4, 3.68, 14.46], [-15.57, 1.84, 14.46], [-4.57, 3.67, 16.61], [-6.38, 5.54, 17.42], [-15.64, 1.89, 19.13], [-17.46, 3.75, 19.72], [-2.75, 1.84, 7.06], [-0.91, 0.0, 7.06], [-11.91, -1.84, 9.23], [-2.75, -0.0, 9.97], [-11.91, 0.0, 11.53], [-2.75, 1.84, 12.33], [-13.74, 0.0, 14.46], [-11.91, -1.84, 14.46], [-0.91, 0.02, 16.59], [-2.72, 1.85, 17.48], [-11.94, -1.75, 19.15], [-13.83, 0.06, 19.74], [-13.74, 1.84, 7.06], [-11.9, 0.0, 7.06], [-11.91, 1.84, 9.23], [-13.74, -0.0, 9.97], [-11.91, 3.68, 11.53], [-13.74, 1.84, 12.33], [-13.74, 3.68, 14.46], [-11.91, 1.84, 14.46], [-11.92, -0.0, 16.61], [-13.78, 1.84, 17.46], [-11.91, 1.8, 18.98], [-13.65, 3.66, 19.62], [-10.08, -1.85, 7.06], [-15.57, 3.68, 7.06], [-8.24, -1.84, 9.23], [-17.4, 3.68, 9.97], [-8.24, 0.0, 11.53], [-10.07, -1.84, 12.33], [-10.07, 0.0, 14.46], [-8.24, -1.84, 14.46], [-15.59, 3.68, 16.6], [-10.09, -1.84, 17.49], [-8.2, -1.86, 19.05], [-10.04, 0.03, 19.54], [-10.79, -1.55, 33.31], [-7.81, -1.61, 32.62], [-9.91, 0.51, 32.48], [-16.0, 3.69, 30.53], [-10.8, -1.54, 30.12], [-7.76, -1.65, 29.71], [-8.84, -0.55, 27.95], [-16.07, 3.77, 27.52], [-10.84, -1.49, 27.09], [-11.76, -0.3, 25.31], [-8.84, -0.52, 24.93], [-16.17, 3.74, 24.52], [-9.78, -2.7, 22.51], [-5.79, 5.42, 22.38], [-8.74, -0.61, 21.79], [-12.98, 3.61, 33.31], [-10.0, 3.55, 32.62], [-12.11, 5.67, 32.48], [-10.87, 1.48, 30.53], [-13.0, 3.62, 30.12], [-9.96, 3.5, 29.71], [-11.04, 4.6, 27.95], [-10.94, 1.56, 27.52], [-13.04, 3.66, 27.09], [-14.14, 4.7, 25.36], [-11.05, 4.65, 24.87], [-11.02, 1.75, 24.17], [-11.57, 3.21, 22.02], [-11.77, -0.62, 22.37], [-11.85, 5.49, 21.04], [-7.86, 1.4, 33.31], [-4.88, 1.34, 32.62], [-6.98, 3.46, 32.48], [-5.75, -0.73, 30.53], [-7.87, 1.41, 30.12], [-4.83, 1.29, 29.71], [-5.91, 2.39, 27.95], [-5.82, -0.65, 27.52], [-7.91, 1.45, 27.09], [-8.95, 2.53, 25.25], [-5.91, 2.43, 24.93], [-5.78, -0.64, 24.58], [-6.79, 0.39, 22.74], [-14.14, 4.7, 22.59], [-5.8, 2.38, 21.82], [-2.73, -0.81, 33.31], [-7.07, 6.49, 32.62], [-1.85, 1.25, 32.48], [-7.94, 4.43, 30.53], [-2.74, -0.8, 30.12], [-7.02, 6.45, 29.71], [-0.78, 0.19, 27.95], [-8.01, 4.5, 27.52], [-2.78, -0.76, 27.09], [-3.77, 0.4, 25.36], [-0.77, 0.22, 24.95], [-8.15, 4.61, 24.18], [-9.55, 5.21, 22.0], [-8.78, 2.38, 22.27], [-0.94, -0.07, 21.88], [-4.92, 4.35, 33.31], [-12.94, 0.6, 32.62], [-15.04, 2.72, 32.48], [-2.81, 2.22, 30.53], [-4.94, 4.35, 30.12], [-12.89, 0.56, 29.71], [-13.97, 1.66, 27.95], [-2.88, 2.29, 27.52], [-4.98, 4.4, 27.09], [-6.12, 5.37, 25.31], [-13.98, 1.69, 24.96], [-2.8, 2.45, 24.51], [-3.71, 3.41, 22.51], [-3.74, 0.43, 22.58], [-13.65, 1.89, 21.89]], "largest_force_eV_per_A": 0.028}, "notes_on_the_results": {"warnings": ["The joined cell has rearranged, moving an atom of Si in YSi₂ by 1.3 Å, and another search could end elsewhere.", "Alone, the slab of ZrSi₂ has rearranged, moving an atom of Si by 1.3 Å. Its bare levels are that slab's, and the work is measured against it."]}, "run_times": ["structure search with the learned potential PET-MAD and D3 (171 atoms): 241 s on 16 vCPUs (AMD EPYC).", "r²SCAN+rVV10 relaxation of a slab in our DFT code, 7 runs (75 to 171 atoms): 106 to 405 s each on 16 vCPUs (AMD EPYC, Intel Xeon).", "r²SCAN+rVV10 single point of a slab in our DFT code, 7 runs (75 to 171 atoms): 98 to 634 s each on 16 vCPUs (Intel Xeon)."]}